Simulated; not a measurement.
{"formula": "Rb3LaO3", "space_group": "Imma", "property": "Bader charges", "method": {"name": "r²SCAN, with Bader's analysis of the density", "program": "our DFT code", "known_error": "In our tests on over 100 crystals, our DFT code's and VASP's mean charges of an element differed by 0.01 e in the median, and by about 0.3 e at most, in perchlorates, where our DFT code's match a calculation with all the electrons."}, "notes": ["A Bader charge is not an oxidation state: in a salt it's usually smaller, and in an alloy it also counts how the atoms share the space.", "Our own script averages the atoms' charges, and gives any maximum of the density on a bond between two like atoms of a non-metal or metalloid to those atoms.", "The remaining notes are on the crystal's structure and ground state.", "The gap in r²SCAN is typically 20 to 30% too narrow, by our tests."], "structure": {"cell": {"a": 7.31, "b": 7.872, "c": 11.687}, "sites": [["Rb", "4e", 0, 0.25, 0.2216], ["Rb", "8f", 0.2549, 0, 0], ["La", "4e", 0, 0.25, 0.7845], ["O", "4e", 0, 0.25, 0.9783], ["O", "8g", 0.25, 0.551, 0.25]], "relaxed_in": "r²SCAN", "starting_structure": "a calculated one from the Alexandria database"}, "values": {"mean_charges_e": {"Rb": 0.79, "La": 1.97, "O": -1.44}, "mean_basin_volumes_Å3": {"Rb": 28.4, "La": 22.4, "O": 19.3}}, "ground_state": {"method": "r²SCAN", "program": "our DFT code", "energy_above_hull_meV_per_atom": 29, "magnetic_order": "none"}, "run_times": {"this_property": ["Our DFT code, r²SCAN single point with Bader charges (14 atoms, 5×5×5 k-mesh): 15 s on 4 vCPUs (Intel Xeon)."]}}